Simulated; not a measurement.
{"material": "amorphous Nb₀.₈Ba₀.₂O₂.₂ on monolayer WS₂", "family": "amorphous insulators on monolayer channels", "design": {"channel": "WS2", "host": "Nb", "guest": "Ba", "share": 0.2, "nitrogen": 0}, "what": "one periodic stack of amorphous Nb₀.₈Ba₀.₂O₂.₂ and monolayer WS₂, with two interfaces", "formula": "Ba7Nb28W12H8O81S24", "method": "A stack is periodic, with one perfect trigonal prismatic sheet of 12 formula units between the two faces of a film of the insulator. The film was melted and quenched alone by the learned potential PET-MAD, with every mass set to 25 u, and four hydrogens on each face, which extra anions balance (two H₂O in an oxide). Restraints kept it within 21 Å, the anions apart, and each hydrogen on an anion near its face. That potential, with D3's dispersion, laid the sheet on the film and set the stack's height. Then r²SCAN+rVV10 relaxed its atoms for up to about eight steps at Γ, and r²SCAN at one other k-point lined up the sheet and the film's middle by the potentials at their atoms. The insulator's edges are medians over 6 cells of the glass alone, which PET-MAD quenched and r²SCAN relaxed. They are from PBE0 with 1/ε∞ of exact exchange, in one snapshot of PET-MAD's zero-point and 300 K vibrations. The sheet is cut from the 2H crystal, as r²SCAN+rVV10 relaxes that. Its edges are the free sheet's in HSE06, each moved as spin–orbit coupling moves r²SCAN's. The code is our DFT code, but for the crystal, the spin–orbit shifts and the glass's ε∞, which are VASP's.", "check_against_measurements": {"summary": "This method failed its check, against 20 barriers for holes by photoemission on MoS₂ and WS₂ of one or more layers. A change of insulator was 1.31 eV off (root mean square), where 0.5 was allowed and predicting no change gives 1.28. The values were 1.0 eV off, and the worst, one each of TiO₂ and ZnO, 2.5 eV. Three changes of channel on silica were 0.95 eV off, against 0.57. Six conduction edges by internal photoemission were from 0.4 eV too low to 1.4 eV too high. These figures are from before hydrogen was tethered to the anions in the melt. The channel's gap, which the barrier for electrons subtracts, is unchecked, as are the density, the permittivity and the bonds.", "properties": {}}, "caveats": ["The barriers rest on the dipoles of the film's faces, which the potential and the assumed amount of hydrogen set, and the standard errors leave that out. The potential feels no long-range field, and nothing keeps a film unpolarised. So a stack's barriers are for the film's middle, between faces whose own can differ by 2 eV. An insulator that is grown on a sheet may meet it quite differently, and its screening of the sheet's gap isn't included.", "A stack has a gap if r²SCAN gives it over 0.3 eV at its one k-point. The others are averaged in, and the mean is unsound if they are the majority.", "By our own rule, a cell is partly crystallised if its cations' strongest Bragg peak is over half a perfect crystal's. Glassy ones have 0.15 to 0.4 of it, and some lie between.", "The hybrid's gaps of these glasses can miss those of real films by about 2 eV either way. Silica's is 9.9 eV against a measured 8.9 (Afanas'ev and Stesmans, 2000).", "The quick quench leaves defects in some films, such as molecules of water, or silicon with under four anions."], "this_stack": {"electron_barrier_ev": 0.517, "hole_barrier_ev": 2.84, "r2scan_gap_at_one_k_point_ev": 2.061}, "mean_of_all_stacks": {"electron_barrier_ev": 0.543, "hole_barrier_ev": 2.809, "percent_with_a_gap": 100.0}, "partly_crystallised": false, "strongest_bragg_peak_of_the_cations": 0.223, "closest_pair_across_without_hydrogen": {"atoms": "S–O", "angstrom": 2.87}, "hydrogens_on_no_anion": 0, "oxygens_with_two_or_more_hydrogens": 2, "quench_ps": 14.7, "structure_from_learned_potential": {"lattice_angstrom": [[10.97, 0.0, 0.0], [-5.485, 9.5, 0.0], [0.0, 0.0, 26.586]], "sites_fractional": [["W", 0.1733, 0.6791, 0.0594], ["S", 0.8395, 0.3461, 0.0003], ["S", 0.8403, 0.3461, 0.1182], ["W", 0.3396, 0.0118, 0.0592], ["S", 0.0068, 0.6796, 0.0007], ["S", 0.0073, 0.6799, 0.1184], ["W", 0.1726, 0.1786, 0.059], ["S", 0.8392, 0.8459, 0.0009], ["S", 0.8401, 0.8468, 0.1184], ["W", 0.3384, 0.5113, 0.0592], ["S", 0.006, 0.1788, 0.0002], ["S", 0.007, 0.1797, 0.1176], ["W", 0.5059, 0.8463, 0.0596], ["S", 0.1734, 0.5127, 0.0003], ["S", 0.1731, 0.5122, 0.1181], ["W", 0.5068, 0.3458, 0.0589], ["S", 0.1733, 0.012, 0.0004], ["S", 0.1741, 0.0137, 0.1178], ["W", 0.6739, 0.679, 0.0598], ["S", 0.3399, 0.345, 0.0004], ["S", 0.3398, 0.3462, 0.1169], ["W", 0.8396, 0.013, 0.0595], ["S", 0.5064, 0.6776, 0.0018], ["S", 0.5058, 0.6788, 0.118], ["W", 0.6736, 0.1799, 0.0595], ["S", 0.3406, 0.8455, 0.0005], ["S", 0.3398, 0.8462, 0.1181], ["W", 0.8406, 0.5126, 0.0596], ["S", 0.5063, 0.1785, 0.0003], ["S", 0.506, 0.1803, 0.1174], ["W", 0.0068, 0.8459, 0.0596], ["S", 0.6737, 0.5132, 0.0007], ["S", 0.6725, 0.5119, 0.1182], ["W", 0.0063, 0.3461, 0.0591], ["S", 0.6729, 0.0128, 0.0012], ["S", 0.6726, 0.013, 0.1184], ["Nb", 0.0487, 0.64, 0.3438], ["O", 0.2849, 0.2832, 0.8088], ["O", 0.1565, 0.1442, 0.5827], ["Nb", 0.3906, 0.1826, 0.8099], ["O", 0.5432, 0.3164, 0.2654], ["Nb", 0.3273, 0.2983, 0.4509], ["Nb", 0.5592, 0.0378, 0.5242], ["O", 0.9068, 0.1256, 0.4773], ["O", 0.2399, 0.3596, 0.4087], ["O", 0.0334, 0.1862, 0.2371], ["O", 0.3111, 0.0847, 0.6674], ["Nb", 0.1499, 0.4477, 0.5386], ["O", 0.0047, 0.4042, 0.4752], ["Nb", 0.6228, 0.8166, 0.8597], ["O", 0.8748, 0.0219, 0.5838], ["O", 0.9791, 0.4829, 0.3095], ["O", 0.4931, 0.0946, 0.7701], ["O", 0.6117, 0.6255, 0.3349], ["O", 0.6684, 0.4138, 0.5767], ["O", 0.169, 0.1184, 0.4808], ["O", 0.9394, 0.6061, 0.4064], ["O", 0.3763, 0.1231, 0.87], ["Ba", 0.0609, 0.2923, 0.3316], ["O", 0.301, 0.3313, 0.6825], ["O", 0.2746, 0.5056, 0.7535], ["O", 0.3301, 0.4769, 0.3152], ["Nb", 0.8322, 0.4667, 0.6152], ["Nb", 0.269, 0.9677, 0.448], ["O", 0.489, 0.4149, 0.402], ["O", 0.6377, 0.7776, 0.6184], ["O", 0.8208, 0.5098, 0.6791], ["O", 0.8381, 0.4066, 0.8566], ["O", 0.6006, 0.005, 0.5905], ["Nb", 0.9533, 0.7396, 0.5376], ["O", 0.5859, 0.9093, 0.8026], ["O", 0.1338, 0.9722, 0.2459], ["O", 0.2613, 0.394, 0.5061], ["O", 0.914, 0.5563, 0.5136], ["O", 0.2413, 0.0242, 0.7686], ["Ba", 0.8132, 0.7573, 0.6879], ["O", 0.5864, 0.622, 0.7586], ["O", 0.7081, 0.9233, 0.3996], ["Nb", 0.4488, 0.5489, 0.3697], ["O", 0.333, 0.7952, 0.7505], ["O", 0.4196, 0.6505, 0.8269], ["O", 0.3224, 0.4505, 0.8962], ["O", 0.8146, 0.9582, 0.8646], ["O", 0.5452, 0.8322, 0.9132], ["O", 0.2136, 0.6286, 0.5083], ["Nb", 0.4357, 0.7059, 0.756], ["O", 0.7297, 0.3645, 0.4448], ["O", 0.3706, 0.8949, 0.4217], ["O", 0.4426, 0.7468, 0.3598], ["O", 0.9334, 0.8937, 0.5144], ["O", 0.9992, 0.0204, 0.3344], ["Nb", 0.5541, 0.8664, 0.6446], ["O", 0.2629, 0.495, 0.5998], ["Nb", 0.3172, 0.9651, 0.7181], ["Nb", 0.6319, 0.0438, 0.7462], ["O", 0.372, 0.1555, 0.425], ["Nb", 0.1792, 0.1466, 0.6523], ["O", 0.1069, 0.7937, 0.4799], ["Nb", 0.5381, 0.8521, 0.425], ["O", 0.0312, 0.5391, 0.5938], ["O", 0.1394, 0.9164, 0.3919], ["O", 0.7466, 0.0484, 0.6742], ["O", 0.3016, 0.1179, 0.3183], ["O", 0.8112, 0.2865, 0.6226], ["Nb", 0.2519, 0.4744, 0.6724], ["Nb", 0.8822, 0.1619, 0.6265], ["O", 0.1654, 0.6094, 0.397], ["O", 0.0239, 0.0068, 0.6793], ["O", 0.4189, 0.6496, 0.6798], ["O", 0.7876, 0.2015, 0.7603], ["O", 0.625, 0.0699, 0.4492], ["O", 0.2183, 0.7913, 0.3097], ["O", 0.1314, 0.5505, 0.6792], ["O", 0.3588, 0.7849, 0.6148], ["O", 0.5069, 0.6642, 0.4371], ["O", 0.5726, 0.3629, 0.8091], ["O", 0.6581, 0.6568, 0.8639], ["Nb", 0.0708, 0.6, 0.4566], ["Nb", 0.2654, 0.439, 0.8277], ["O", 0.7406, 0.6234, 0.4975], ["O", 0.9637, 0.749, 0.3194], ["Ba", 0.5961, 0.2588, 0.3579], ["O", 0.5299, 0.0214, 0.3111], ["O", 0.6031, 0.8503, 0.718], ["O", 0.1553, 0.8063, 0.685], ["Nb", 0.6673, 0.5616, 0.8052], ["O", 0.4922, 0.3733, 0.4987], ["O", 0.8598, 0.6721, 0.5979], ["O", 0.3923, 0.0277, 0.2147], ["Ba", 0.9631, 0.4767, 0.7603], ["Nb", 0.4138, 0.8367, 0.3026], ["O", 0.4572, 0.7681, 0.2485], ["O", 0.0024, 0.2696, 0.5592], ["O", 0.301, 0.2721, 0.2209], ["Nb", 0.8165, 0.233, 0.4526], ["Nb", 0.6836, 0.4287, 0.5032], ["O", 0.539, 0.8602, 0.5013], ["Nb", 0.0126, 0.0921, 0.5262], ["Nb", 0.3705, 0.1714, 0.2508], ["Ba", 0.5234, 0.6311, 0.5362], ["O", 0.0551, 0.2636, 0.6592], ["Nb", 0.1094, 0.9504, 0.3219], ["Ba", 0.8224, 0.7711, 0.4035], ["O", 0.0889, 0.3978, 0.8344], ["O", 0.8411, 0.631, 0.7801], ["O", 0.4963, 0.0009, 0.6874], ["Ba", 0.4981, 0.5461, 0.2408], ["Nb", 0.1705, 0.7137, 0.627], ["O", 0.8425, 0.2485, 0.3868], ["O", 0.3853, 0.0204, 0.5141], ["O", 0.7048, 0.2306, 0.5225], ["O", 0.1239, 0.8129, 0.5795], ["H", 0.1315, 0.2207, 0.2257], ["H", 0.4828, 0.0362, 0.2089], ["H", 0.1249, 0.8988, 0.2238], ["H", 0.9952, 0.0857, 0.238], ["H", 0.7474, 0.3218, 0.857], ["H", 0.4096, 0.518, 0.9117], ["H", 0.9058, 0.3789, 0.8669], ["H", 0.8803, 0.0334, 0.8857]]}, "structure_after_r2scan": {"lattice_angstrom": [[10.97, 0.0, 0.0], [-5.485, 9.5, 0.0], [0.0, 0.0, 26.586]], "sites_fractional": [["W", 0.2272, 0.6987, 0.0599], ["S", 0.8937, 0.3652, 0.0002], ["S", 0.8938, 0.3642, 0.1184], ["W", 0.3932, 0.0315, 0.0596], ["S", 0.0606, 0.6982, 0.0007], ["S", 0.0604, 0.6988, 0.1188], ["W", 0.2273, 0.1984, 0.0589], ["S", 0.8934, 0.8642, 0.0005], ["S", 0.8945, 0.866, 0.1188], ["W", 0.3935, 0.5311, 0.0594], ["S", 0.0601, 0.1981, 0.9999], ["S", 0.061, 0.1985, 0.1178], ["W", 0.5599, 0.8652, 0.0595], ["S", 0.2274, 0.5326, 0.0004], ["S", 0.2267, 0.531, 0.1186], ["W", 0.5614, 0.3654, 0.0593], ["S", 0.2269, 0.0312, 0.0001], ["S", 0.2266, 0.0327, 0.1181], ["W", 0.7281, 0.6979, 0.06], ["S", 0.3949, 0.365, 0.0002], ["S", 0.3948, 0.365, 0.1178], ["W", 0.8937, 0.0316, 0.0593], ["S", 0.5614, 0.6975, 0.0014], ["S", 0.5605, 0.6984, 0.1186], ["W", 0.7274, 0.1981, 0.0592], ["S", 0.3927, 0.865, 0.0009], ["S", 0.3939, 0.8655, 0.1188], ["W", 0.8941, 0.5314, 0.0597], ["S", 0.5603, 0.198, 0.0003], ["S", 0.561, 0.1984, 0.1183], ["W", 0.0606, 0.8653, 0.0595], ["S", 0.728, 0.5322, 0.0005], ["S", 0.7274, 0.531, 0.1189], ["W", 0.0604, 0.365, 0.0592], ["S", 0.7265, 0.0308, 0.0], ["S", 0.7273, 0.0318, 0.1184], ["Nb", 0.0232, 0.6353, 0.3437], ["O", 0.2818, 0.284, 0.8057], ["O", 0.152, 0.1472, 0.5804], ["Nb", 0.3862, 0.1824, 0.8073], ["O", 0.5119, 0.3156, 0.2651], ["Nb", 0.3151, 0.2921, 0.4502], ["Nb", 0.5426, 0.0318, 0.5258], ["O", 0.8966, 0.1219, 0.4758], ["O", 0.2236, 0.3502, 0.4084], ["O", 0.9984, 0.1718, 0.2392], ["O", 0.3058, 0.0795, 0.6636], ["Nb", 0.1318, 0.4412, 0.5395], ["O", 0.9835, 0.3976, 0.4746], ["Nb", 0.603, 0.8066, 0.8607], ["O", 0.8709, 0.0155, 0.5829], ["O", 0.9415, 0.4745, 0.3112], ["O", 0.4876, 0.0928, 0.767], ["O", 0.5863, 0.6161, 0.3352], ["O", 0.6563, 0.4082, 0.5771], ["O", 0.1595, 0.1043, 0.4793], ["O", 0.9218, 0.6064, 0.4083], ["O", 0.3711, 0.1214, 0.8671], ["Ba", 0.0381, 0.2901, 0.3313], ["O", 0.2897, 0.327, 0.681], ["O", 0.2585, 0.4996, 0.7524], ["O", 0.3044, 0.4744, 0.3161], ["Nb", 0.8216, 0.4617, 0.6149], ["Nb", 0.2503, 0.9663, 0.45], ["O", 0.4734, 0.4112, 0.4027], ["O", 0.6268, 0.773, 0.6177], ["O", 0.809, 0.5051, 0.6785], ["O", 0.8467, 0.4, 0.8574], ["O", 0.6055, 0.0077, 0.5905], ["Nb", 0.9336, 0.7328, 0.5352], ["O", 0.5745, 0.8978, 0.8004], ["O", 0.1062, 0.9692, 0.2488], ["O", 0.2307, 0.3722, 0.5059], ["O", 0.8946, 0.5463, 0.5135], ["O", 0.2362, 0.0233, 0.7653], ["Ba", 0.8056, 0.7582, 0.6868], ["O", 0.5724, 0.6169, 0.7568], ["O", 0.6823, 0.9153, 0.3997], ["Nb", 0.4246, 0.5425, 0.3703], ["O", 0.3238, 0.7926, 0.7491], ["O", 0.4038, 0.6426, 0.8256], ["O", 0.314, 0.4389, 0.8952], ["O", 0.7926, 0.9524, 0.8687], ["O", 0.5218, 0.8231, 0.9126], ["O", 0.1989, 0.6182, 0.5061], ["Nb", 0.4248, 0.701, 0.7547], ["O", 0.7113, 0.3575, 0.4446], ["O", 0.3485, 0.8861, 0.4247], ["O", 0.4188, 0.7384, 0.3615], ["O", 0.9229, 0.8919, 0.5131], ["O", 0.974, 0.0177, 0.3407], ["Nb", 0.5423, 0.862, 0.6431], ["O", 0.2481, 0.4899, 0.599], ["Nb", 0.3115, 0.9617, 0.7158], ["Nb", 0.6263, 0.0392, 0.7452], ["O", 0.3656, 0.1516, 0.4255], ["Nb", 0.1764, 0.1443, 0.65], ["O", 0.0896, 0.7842, 0.4817], ["Nb", 0.5144, 0.844, 0.4269], ["O", 0.0217, 0.5343, 0.5915], ["O", 0.1236, 0.911, 0.3933], ["O", 0.7407, 0.0439, 0.6752], ["O", 0.2747, 0.1203, 0.3205], ["O", 0.8023, 0.283, 0.6237], ["Nb", 0.2353, 0.4689, 0.6732], ["Nb", 0.8711, 0.1549, 0.6257], ["O", 0.1399, 0.5953, 0.3951], ["O", 0.02, 0.0074, 0.6772], ["O", 0.4025, 0.6463, 0.6783], ["O", 0.7813, 0.1961, 0.7603], ["O", 0.6069, 0.0609, 0.4521], ["O", 0.1945, 0.7772, 0.3092], ["O", 0.1138, 0.5423, 0.6775], ["O", 0.3518, 0.7863, 0.6108], ["O", 0.4845, 0.6554, 0.4385], ["O", 0.5711, 0.3607, 0.8068], ["O", 0.6408, 0.6477, 0.8627], ["Nb", 0.0528, 0.5924, 0.4557], ["Nb", 0.2526, 0.4335, 0.8276], ["O", 0.7281, 0.622, 0.4994], ["O", 0.9419, 0.749, 0.3215], ["Ba", 0.5809, 0.2609, 0.3557], ["O", 0.5039, 0.0154, 0.3136], ["O", 0.5917, 0.8432, 0.7159], ["O", 0.1489, 0.8018, 0.6826], ["Nb", 0.656, 0.5586, 0.8035], ["O", 0.4779, 0.3729, 0.4991], ["O", 0.8531, 0.6685, 0.5981], ["O", 0.3668, 0.0292, 0.2168], ["Ba", 0.9513, 0.4755, 0.7594], ["Nb", 0.3919, 0.8302, 0.3042], ["O", 0.4402, 0.7665, 0.2502], ["O", 0.9818, 0.2609, 0.5583], ["O", 0.2658, 0.268, 0.2224], ["Nb", 0.7989, 0.2234, 0.453], ["Nb", 0.669, 0.4214, 0.5034], ["O", 0.5188, 0.8522, 0.5033], ["Nb", 0.0052, 0.0929, 0.5258], ["Nb", 0.3382, 0.1699, 0.252], ["Ba", 0.5029, 0.6207, 0.5373], ["O", 0.0431, 0.2613, 0.6579], ["Nb", 0.0855, 0.9512, 0.3252], ["Ba", 0.7971, 0.7652, 0.4049], ["O", 0.0796, 0.3965, 0.8377], ["O", 0.8314, 0.6324, 0.7795], ["O", 0.4912, 0.9979, 0.6856], ["Ba", 0.4699, 0.5407, 0.2406], ["Nb", 0.1612, 0.7127, 0.6234], ["O", 0.8188, 0.2369, 0.3871], ["O", 0.369, 0.0148, 0.5166], ["O", 0.6879, 0.2273, 0.5224], ["O", 0.1119, 0.8093, 0.5786], ["H", 0.096, 0.2018, 0.2275], ["H", 0.4602, 0.0435, 0.212], ["H", 0.1096, 0.8981, 0.2285], ["H", 0.9518, 0.0709, 0.2357], ["H", 0.7518, 0.3224, 0.8617], ["H", 0.4068, 0.4748, 0.9092], ["H", 0.9118, 0.3621, 0.8603], ["H", 0.8377, 0.0178, 0.8961]]}, "definitions": "The barrier for holes is the channel's valence edge less the insulator's, and that for electrons is the insulator's conduction edge less the channel's. By our own rule, the glass's valence edge passes over one filled level for every 20 anions, which in oxides usually puts it 0.2 to 0.7 eV under the highest, and with nitrogen can put it further. Its conduction edge passes over up to as many empty levels that are spread over fewer than ten atoms.", "run_times": ["r²SCAN and HSE06 on the channel in our DFT code, 2 runs (3 to 12 atoms): 22 to 28 s each on 16 vCPUs (AMD EPYC, Intel Xeon).", "melt, quench and vibrations of the glass with PET-MAD, 6 runs (96 atoms): 2,030 to 2,293 s each on 4 vCPUs (AMD EPYC).", "r²SCAN relaxation of the glass in our DFT code, 6 runs (96 atoms): 212 to 888 s each on 16 vCPUs (AMD EPYC, Intel Xeon).", "levels of the glass in our DFT code, once with HSE06 and twice with dielectric-dependent PBE0, 6 runs (96 atoms): 299 to 425 s each on 16 vCPUs (AMD EPYC).", "melt and quench of the film with PET-MAD, 16 runs (124 atoms): 1,020 to 2,087 s each on 4 vCPUs (AMD EPYC, Intel Xeon).", "relaxation of the sheet on the film with PET-MAD and D3, 16 runs (160 atoms): 394 to 878 s each on 4 vCPUs (AMD EPYC).", "r²SCAN+rVV10 relaxation of the stack in our DFT code, 16 runs (160 atoms): 66 to 257 s each on 16 vCPUs (AMD EPYC, Intel Xeon)."]}